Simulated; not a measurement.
{"material": "amorphous SiO₂/largely crystalline HfO₂ with an oxide layer of 75% V and 25% Be", "family": "dipole layers between amorphous silica and largely crystalline hafnia", "design": {"dopant": "Be", "codopant": "V", "share": 75}, "added_cations_1e14_per_cm2": {"Be": 1.81, "V": 5.44}, "method": "Learned potentials made this structure. NEP89 quenched the two films, and PET-MAD relaxed them, and then, with every mass set to 25 u, melted the middle of the stack at 5000 K, held it at 3200 K for 4.5 ps, cooled it to 1400 K in 9 ps and then to 100 K, and relaxed it. r²SCAN at 500 eV (PAW, Γ point, dipole correction) then relaxed it for up to 12 steps, towards 0.12 eV/Å. Atoms tagged 0 stayed where the potentials put them, and those tagged 2 moved as one body. The undoped stacks' and crystalline oxides' values were calculated beforehand in the DFT code, with the same PAW files. A threshold shift is the vacuum step of a blank, which is the same stack with a layer of HfO₂, less this stack's.", "check_against_measurements": "This method missed its check: for six elements, differences between mean shifts were 0.32 V off, where 0.25 was allowed and predicting no change gives 0.44. That supports a large change's direction, and not its size. The other quantities are unchecked. No measured shift was compared for Be. No measured shift was compared for V.", "limits": "There is no silicon channel, gate metal or fixed charge, and the layer was put at the interface by hand. The potentials have no explicit long-range electrostatics. PET-MAD's energies favour large dipoles more than r²SCAN's do, so it probably exaggerates differences between layers. The slab's free faces can set its gap. The melt's height is fixed by an assumed volume for each oxide, which the added thickness mostly repeats.", "note": "This is one small glass. Its step scatters from glass to glass by 0.6 to 1.2 V, depending on the layer, so only the mean of many is a prediction. A state's shares are as the DFT code divides it among the atoms, and another division would give other shares.", "zero_of_the_shifts": "The blank only adds HfO₂ to HfO₂, which should shift nothing, yet its vacuum step lies 0.26 ± 0.05 V from that of the stack with no layer, for an unknown cause. So the zero of these shifts is unsure by about that much, and those from the blank were mostly more negative than the measured ones.", "threshold_shift_of_all_cells_V": {"mean": 0.0, "standard_error": 0.072, "cells": 127, "mean_from_the_stack_with_no_layer": 0.265}, "r2SCAN": {"vacuum_step_hafnia_less_silica_eV": -1.192, "slab_gap_eV": 1.752, "highest_filled_state_shares": {"O": 0.94, "Si": 0.0, "Hf": 0.06, "V": 0.0, "Be": 0.0}, "lowest_empty_state_shares": {"O": 0.24, "Si": 0.0, "Hf": 0.01, "V": 0.74, "Be": 0.0}, "threshold_shift_V": -0.378, "largest_force_left_eV_per_angstrom": 0.108, "dopants": {"Be": {"effective_coordination_number": 3.44, "oxygen_bond_angstrom": 1.599, "share_of_its_oxygens_on_Si": 0.0, "share_of_its_oxygens_on_Hf": 0.67}, "V": {"effective_coordination_number": 3.51, "oxygen_bond_angstrom": 1.703, "share_of_its_oxygens_on_Si": 0.11, "share_of_its_oxygens_on_Hf": 0.33}}, "Si_O_Si_bridges": 47, "oxygens_on_one_Si": 2, "O_O_bonds": 0}, "structure_from_the_learned_potentials": {"cell_angstrom": [10.5, 10.5, 29.0], "elements": "O Si Si O O Si Si O O Si O O O O O O Si Si O O O O O Si O O O O O Si O O Si Si Si O O O O O Si O Si O O Si O Si O O O O O O Si Si Si O Si O Si O O O O O Si Si Si O O O O O O O Hf O O Hf Hf O Hf O Hf O O Hf O O O Hf O O Hf O Hf O O Hf O O O O Hf O O O Hf Hf O O O Hf O Hf O Hf O O O Hf O Hf O Hf O O O Hf O O Hf O O Hf O Hf O O O Hf O O O O O O O O O O O O V Be O O Be O V V O O O V V O V", "tags": "0111011010010010000011001111000001011000110100110100011000110100110110001221211212112121121222211112112222122112222121112112211212111221221121221111111111111111111111111", "positions_angstrom": [[3.617, 1.126, 7.16], [0.144, 1.296, 11.501], [7.787, 0.879, 11.523], [7.874, 0.922, 9.899], [2.63, 7.328, 5.333], [6.95, 5.723, 11.411], [2.95, 1.59, 11.22], [6.095, 4.151, 5.57], [7.309, 7.031, 12.363], [1.507, 3.139, 5.956], [9.418, 0.23, 5.787], [2.095, 8.5, 9.733], [2.141, 4.634, 5.717], [0.182, 6.115, 5.779], [6.027, 2.951, 9.96], [10.441, 2.784, 5.624], [6.279, 2.517, 5.761], [1.749, 6.162, 6.109], [7.219, 9.412, 6.639], [8.988, 1.961, 7.71], [3.036, 10.488, 11.542], [9.14, 1.709, 12.008], [2.459, 2.173, 5.059], [8.832, 9.543, 6.74], [6.274, 4.393, 12.094], [4.4, 8.382, 10.885], [8.535, 7.942, 10.263], [1.935, 8.159, 12.202], [9.32, 8.074, 6.344], [2.61, 7.685, 8.429], [4.846, 8.746, 6.1], [6.202, 2.205, 7.36], [6.778, 5.261, 6.561], [8.233, 8.293, 11.83], [9.443, 6.507, 6.715], [10.477, 1.047, 9.901], [6.552, 1.699, 12.141], [1.699, 2.822, 7.551], [9.465, 6.393, 8.347], [7.808, 2.2, 5.309], [0.513, 7.373, 12.244], [5.858, 6.262, 10.362], [3.26, 8.761, 5.877], [0.177, 6.566, 10.848], [5.09, 1.649, 5.044], [9.194, 1.832, 6.085], [2.934, 1.604, 9.618], [2.87, 8.925, 11.11], [9.324, 9.931, 8.238], [8.331, 5.364, 10.595], [3.969, 6.852, 8.743], [2.619, 8.9, 7.354], [6.53, 4.688, 8.061], [0.406, 0.055, 12.542], [5.711, 2.95, 11.54], [3.077, 2.262, 8.187], [6.088, 8.315, 7.006], [6.265, 6.781, 6.516], [9.294, 6.528, 9.945], [1.495, 2.183, 11.702], [3.602, 1.123, 5.529], [4.139, 2.548, 11.796], [8.343, 5.433, 6.216], [1.749, 6.509, 7.717], [7.655, 9.799, 11.93], [9.676, 8.258, 12.589], [5.746, 3.326, 8.438], [9.169, 0.881, 8.926], [5.101, 7.493, 9.704], [5.972, 8.356, 8.639], [3.092, 10.142, 5.026], [4.138, 3.494, 8.287], [9.462, 9.53, 20.185], [0.297, 7.885, 21.95], [0.346, 9.636, 23.905], [6.62, 9.592, 20.359], [1.712, 9.634, 22.43], [6.098, 8.225, 18.006], [6.594, 0.792, 18.344], [6.96, 2.627, 22.448], [2.122, 6.37, 18.189], [5.549, 0.882, 21.96], [2.717, 9.621, 18.431], [6.698, 4.292, 18.264], [9.552, 4.378, 23.54], [7.716, 2.049, 16.325], [8.404, 9.632, 23.97], [7.844, 2.488, 18.379], [1.484, 6.307, 20.261], [8.072, 4.377, 22.162], [9.976, 2.813, 17.289], [6.96, 6.128, 22.448], [3.147, 9.632, 23.964], [8.406, 6.132, 23.97], [1.711, 2.633, 22.427], [4.15, 9.66, 19.89], [5.178, 7.743, 19.83], [5.642, 4.224, 15.423], [4.036, 0.986, 17.937], [6.964, 9.629, 22.444], [1.514, 0.824, 18.299], [8.318, 0.251, 14.32], [5.59, 2.628, 23.921], [5.545, 4.377, 21.962], [1.71, 6.134, 22.43], [2.826, 7.884, 22.146], [4.19, 5.929, 19.924], [8.075, 7.879, 22.157], [9.55, 7.88, 23.54], [0.278, 4.559, 19.862], [5.694, 0.423, 15.605], [5.546, 7.873, 21.961], [8.405, 2.627, 23.974], [9.552, 0.881, 23.539], [5.591, 6.126, 23.921], [10.405, 7.761, 19.833], [0.295, 4.383, 21.949], [0.262, 0.694, 19.888], [1.197, 2.59, 20.199], [9.365, 6.141, 20.509], [0.348, 2.633, 23.906], [2.703, 2.575, 18.392], [1.86, 4.395, 18.543], [4.294, 4.381, 23.542], [5.59, 9.63, 23.911], [8.214, 5.78, 18.849], [6.692, 6.161, 20.192], [2.829, 0.882, 22.144], [1.994, 2.863, 16.367], [4.294, 7.88, 23.542], [8.642, 7.807, 18.504], [1.171, 8.217, 18.24], [7.918, 9.689, 18.857], [2.825, 4.386, 22.146], [0.346, 6.132, 23.907], [5.248, 0.884, 19.829], [0.3, 0.887, 21.948], [4.295, 0.88, 23.541], [8.959, 3.863, 19.377], [7.294, 6.108, 16.887], [8.077, 0.88, 22.154], [5.238, 4.289, 19.808], [3.148, 2.633, 23.957], [3.148, 6.135, 23.962], [9.068, 0.979, 18.842], [3.62, 7.707, 18.441], [0.025, 1.858, 14.691], [9.383, 7.293, 15.664], [0.65, 6.426, 13.561], [6.673, 2.554, 20.236], [3.877, 9.332, 16.706], [6.775, 7.995, 15.157], [4.314, 4.009, 17.842], [4.635, 6.462, 16.522], [5.484, 4.994, 16.787], [4.579, 0.174, 16.687], [0.275, 9.74, 15.152], [8.03, 9.672, 16.736], [4.658, 7.98, 17.122], [1.634, 6.494, 16.15], [10.122, 0.25, 14.14], [0.384, 3.033, 15.964], [10.37, 5.914, 18.276], [4.032, 2.586, 20.004], [10.327, 4.637, 15.376], [7.714, 7.73, 16.387], [7.351, 0.513, 15.768], [1.517, 9.642, 20.319], [0.237, 6.302, 15.261]]}, "structure_after_r2SCAN": {"cell_angstrom": [10.5, 10.5, 29.0], "elements": "O Si Si O O Si Si O O Si O O O O O O Si Si O O O O O Si O O O O O Si O O Si Si Si O O O O O Si O Si O O Si O Si O O O O O O Si Si Si O Si O Si O O O O O Si Si Si O O O O O O O Hf O O Hf Hf O Hf O Hf O O Hf O O O Hf O O Hf O Hf O O Hf O O O O Hf O O O Hf Hf O O O Hf O Hf O Hf O O O Hf O Hf O Hf O O O Hf O O Hf O O Hf O Hf O O O Hf O O O O O O O O O O O O V Be O O Be O V V O O O V V O V", "tags": "0111011010010010000011001111000001011000110100110100011000110100110110001221211212112121121222211112112222122112222121112112211212111221221121221111111111111111111111111", "positions_angstrom": [[3.617, 1.126, 7.16], [0.216, 1.176, 11.474], [7.898, 0.788, 11.576], [7.94, 0.865, 9.953], [2.63, 7.328, 5.333], [6.993, 5.665, 11.386], [3.014, 1.506, 11.225], [6.095, 4.151, 5.57], [7.349, 6.958, 12.354], [1.507, 3.139, 5.956], [9.418, 0.23, 5.787], [2.118, 8.495, 9.741], [2.141, 4.634, 5.717], [0.182, 6.115, 5.779], [6.06, 2.896, 9.94], [10.441, 2.784, 5.624], [6.279, 2.517, 5.761], [1.749, 6.162, 6.109], [7.219, 9.412, 6.639], [8.988, 1.961, 7.71], [3.127, 10.403, 11.531], [9.256, 1.57, 12.093], [2.459, 2.173, 5.059], [8.832, 9.543, 6.74], [6.319, 4.33, 12.064], [4.437, 8.291, 10.903], [8.676, 7.892, 10.326], [2.025, 7.978, 12.186], [9.32, 8.074, 6.344], [2.61, 7.685, 8.429], [4.846, 8.746, 6.1], [6.202, 2.205, 7.36], [6.778, 5.261, 6.561], [8.351, 8.183, 11.896], [9.443, 6.507, 6.715], [10.516, 1.114, 9.859], [6.65, 1.633, 12.139], [1.699, 2.822, 7.551], [9.465, 6.393, 8.347], [7.808, 2.2, 5.309], [0.64, 7.123, 12.253], [5.922, 6.22, 10.318], [3.26, 8.761, 5.877], [0.27, 6.414, 10.814], [5.09, 1.649, 5.044], [9.194, 1.832, 6.085], [2.938, 1.6, 9.624], [2.914, 8.837, 11.128], [9.324, 9.931, 8.238], [8.378, 5.308, 10.58], [3.969, 6.852, 8.743], [2.619, 8.9, 7.354], [6.53, 4.688, 8.061], [0.482, -0.252, 12.234], [5.787, 2.866, 11.527], [3.077, 2.262, 8.187], [6.088, 8.315, 7.006], [6.265, 6.781, 6.516], [9.366, 6.46, 9.951], [1.563, 2.038, 11.78], [3.602, 1.123, 5.529], [4.219, 2.448, 11.795], [8.343, 5.433, 6.216], [1.749, 6.509, 7.717], [7.813, 9.708, 12.01], [9.786, 7.979, 12.683], [5.746, 3.326, 8.438], [9.193, 0.882, 8.928], [5.13, 7.452, 9.695], [5.972, 8.356, 8.639], [3.092, 10.142, 5.026], [4.138, 3.494, 8.287], [10.229, 8.778, 20.27], [1.053, 7.099, 22.03], [1.101, 8.85, 23.984], [7.374, 8.802, 20.425], [2.467, 8.849, 22.51], [6.775, 7.378, 18.036], [7.326, 0.002, 18.425], [7.716, 1.842, 22.528], [2.673, 5.638, 18.033], [6.305, 0.097, 22.04], [3.438, 8.818, 18.54], [7.414, 3.524, 18.364], [10.308, 3.593, 23.62], [8.405, 1.318, 16.462], [9.16, 8.846, 24.05], [8.56, 1.737, 18.493], [2.228, 5.536, 20.31], [8.827, 3.592, 22.241], [10.74, 2.084, 17.232], [7.716, 5.343, 22.528], [3.903, 8.847, 24.044], [9.162, 5.346, 24.05], [2.467, 1.848, 22.507], [4.9, 8.847, 19.972], [5.892, 6.927, 19.936], [6.337, 3.409, 15.512], [4.751, 0.174, 18.033], [7.719, 8.844, 22.524], [2.244, 0.039, 18.369], [8.863, -0.412, 14.428], [6.346, 1.842, 24.0], [6.3, 3.592, 22.042], [2.466, 5.349, 22.51], [3.582, 7.099, 22.226], [5.002, 5.138, 20.157], [8.831, 7.094, 22.236], [10.306, 7.095, 23.62], [1.063, 3.804, 19.929], [6.347, -0.316, 15.736], [6.302, 7.088, 22.041], [9.161, 1.842, 24.053], [10.308, 0.096, 23.619], [6.347, 5.341, 24.0], [11.153, 6.989, 19.936], [1.051, 3.598, 22.028], [1.017, -0.067, 19.966], [1.956, 1.835, 20.251], [10.129, 5.348, 20.57], [1.103, 1.848, 23.985], [3.422, 1.812, 18.435], [2.6, 3.657, 18.525], [5.049, 3.596, 23.622], [6.346, 8.845, 23.991], [8.949, 5.017, 18.933], [7.475, 5.408, 20.28], [3.584, 0.096, 22.224], [2.729, 2.08, 16.371], [5.049, 7.095, 23.622], [9.336, 7.04, 18.606], [1.834, 7.498, 18.284], [8.698, 8.945, 18.96], [3.58, 3.601, 22.226], [1.102, 5.346, 23.986], [5.969, 0.087, 19.907], [1.055, 0.102, 22.028], [5.051, 0.095, 23.62], [9.747, 3.11, 19.374], [7.954, 5.302, 16.957], [8.833, 0.095, 22.233], [5.964, 3.485, 19.918], [3.904, 1.848, 24.036], [3.904, 5.349, 24.041], [9.818, 0.257, 18.944], [4.265, 6.842, 18.564], [0.674, 1.102, 14.677], [9.958, 6.504, 15.794], [0.896, 6.037, 13.445], [7.415, 1.774, 20.319], [4.575, 8.491, 16.81], [7.346, 7.259, 15.297], [5.064, 3.186, 17.932], [5.267, 5.621, 16.619], [6.186, 4.185, 16.875], [5.247, -0.652, 16.781], [0.918, 8.964, 14.711], [8.73, 8.914, 16.83], [5.298, 7.125, 17.245], [2.202, 5.911, 16.017], [10.606, -0.396, 13.988], [1.13, 2.303, 15.91], [11.119, 5.177, 18.326], [4.754, 1.79, 20.075], [11.108, 3.925, 15.253], [8.239, 6.98, 16.556], [7.999, -0.22, 15.93], [2.266, 8.859, 20.398], [0.776, 5.647, 15.165]]}, "run_times": ["melt and quench of 2 cells with the learned potential PET-MAD, 64 runs (169 atoms): 3,076 to 5,686 s each on 4 vCPUs (AMD EPYC, Intel Xeon).", "r²SCAN relaxation, 127 runs (169 atoms): 107 to 1,197 s each on 16 vCPUs (AMD EPYC, Intel Xeon).", "HSE06 single point, 4 runs (169 atoms): 589 to 665 s each on 16 vCPUs (AMD EPYC)."]}